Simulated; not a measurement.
{"formula": "CsLiThO3", "space_group": "Cmcm", "property": "relaxed structure and formation energy", "method": {"name": "r²SCAN", "program": "our DFT code", "known_error": "On oxides and halides in our tests, it missed measured formation enthalpies by 0.07 eV per atom and volumes by 1% on average. Its competing phases and elements may have used any of our builds. Put on one zero, their energies agreed within 0.13 meV per atom in nine of ten, but about one magnetic run in fifty ended in another state."}, "notes": ["A learned potential took the relaxation's first steps, and DFT finished it. No distortion of lower symmetry was looked for, except any that an order of spins or orbitals brings, so the crystal may be unstable against one.", "The values with spin–orbit coupling rest on a further run, with no atom moved. All the others leave it out. In our tests on ThN and ThTe, the coupling raised the formation energy by 0.01 eV per atom in our DFT code, but by 0.06 and 0.03 in VASP.", "The hull is built from a list of measured and predicted phases of these elements, in the same method. Most of those were relaxed by a learned potential and then loosely by DFT, which in a few left the potential's cell as it was.", "In our tests the cohesive energies of Th to Cm missed by up to 1 eV per atom.", "A label such as O1 counts that element's sites, in the structure's order.", "The formation energy is relative to bcc Cs, bcc Li, fcc Th and O₂ molecules.", "Our list of phases has no other structure of this formula, so none was compared.", "Thorium has no stable isotope, so this crystal is radioactive.", "The gap in r²SCAN is typically 20 to 30% too narrow, by our tests.", "With spin–orbit coupling a gap in r²SCAN is usually too narrow, so it needn't be nearer the real one than the gap without."], "structure": {"cell": {"a": 3.695, "b": 13.093, "c": 9.238}, "sites": [["Cs", "4c", 0, 0.2646, 0.25], ["Li", "4c", 0, 0.5454, 0.25], ["Th", "4a", 0, 0, 0], ["O", "4c", 0, 0.9693, 0.25], ["O", "8f", 0, 0.399, 0.5577]], "relaxed_in": "r²SCAN", "before_relaxation": {"source": "a calculated one from the Alexandria database", "space_group": "Cmcm", "cell": {"a": 3.712, "b": 13.299, "c": 9.289}, "sites": [["Cs", "4c", 0, 0.2655, 0.25], ["Li", "4c", 0, 0.545, 0.25], ["Th", "4a", 0, 0, 0], ["O", "4c", 0, 0.9698, 0.25], ["O", "8f", 0, 0.3999, 0.5556]]}}, "values": {"formation_energy_eV_per_atom": -2.882, "energy_above_hull_meV_per_atom": 10, "cohesive_energy_eV_per_atom": 5.67, "band_gap_eV": 4.42, "gap_is_direct": true, "least_direct_gap_eV": 4.42, "density_g_per_cm3": 6.24, "volume_Å3_per_atom": 18.62, "magnetic_order": "none", "formation_energy_with_spin_orbit_eV_per_atom": -2.883, "band_gap_with_spin_orbit_eV": 4.18, "least_direct_gap_with_spin_orbit_eV": 4.18, "dimensions_of_bonding": 3, "is_polar": false, "nearest_neighbours_Å": {"Li–O": 1.92, "Th–O": 2.33, "Cs–O": 3.26}, "neighbours": {"Cs": "8 O (2 at 3.26 and 6 at 3.34 Å) [1 more O at 3.87 Å]", "Li": "4 O (2 at 1.92 and 2 at 2.10 Å) [LiO₄, with angles of 100, 123 and 135°]", "Th": "6 O (4 at 2.33 and 2 at 2.34 Å) [ThO₆ octahedron, angles 75 to 105°]", "O1": "2 Li at 2.10 Å (123° apart), 2 Th at 2.34 Å and 2 Cs at 3.26 Å", "O2": "1 Li at 1.92 Å, 2 Th at 2.33 Å and 3 Cs at 3.34 Å"}, "shortest_distances_of_other_pairs_Å": {"Li–Th": 3.02, "Cs–Li": 3.41, "Cs–Cs": 3.7, "Li–Li": 3.7, "Th–Th": 3.7}, "lowest_mixture_of_other_formulas": [{"formula": "Cs2ThO3", "space_group": "C2/m", "share_of_atoms": 0.5, "formation_energy_eV_per_atom": -2.695, "structure_is_from": "Alexandria"}, {"formula": "Li2O", "space_group": "Fm-3m", "share_of_atoms": 0.25, "formation_energy_eV_per_atom": -1.982, "structure_is_from": "the Materials Project"}, {"formula": "ThO2", "space_group": "Fm-3m", "share_of_atoms": 0.25, "formation_energy_eV_per_atom": -4.194, "structure_is_from": "the Materials Project"}], "energy_above_that_mixture_meV_per_atom": 10}, "notes_on_the_results": {"notes": ["Through its 4 O, Li shares edges with 4 Th, and corners with 2 Li (Li–O–Li 123°). Through its 6 O, Th shares edges with 4 Li and 2 Th, and corners with 2 Th (Th–O–Th 160°). That count leaves out Cs.", "No moments survive from a start with parallel spins.", "The band gap is direct, at a point near k = (0.52, 0, 0). The valence bands are as high at the zone-boundary point k = (0.5, 0.5, 0), to within 0.01 eV. Here k is in the reciprocal axes of the conventional cell."]}, "run_times": {"relaxation_and_ground_state": ["The learned potential PET-MAD, first guess at the structure, which DFT may not use (12 atoms): 12 s on 4 vCPUs (Intel Xeon).", "Our DFT code, r²SCAN single point, 3 runs (12 atoms): from 14 s (48 k-points) to 25 s (160 k-points) on 4 vCPUs (Intel Xeon), summing to 61 s.", "Our DFT code, r²SCAN relaxation (12 atoms, 40 k-points, 6 steps): 21 s on 4 vCPUs (Intel Xeon).", "Our DFT code, r²SCAN single point with band energies (12 atoms, 40 k-points, bands at 83 k-points): 7 s on 16 vCPUs (AMD EPYC).", "Our DFT code, r²SCAN single point with band energies (12 atoms, 40 k-points, bands at 23 k-points): 15 s on 4 vCPUs (Intel Xeon).", "Our DFT code, r²SCAN+SOC single point with band energies, 2 runs (12 atoms, 48 k-points): 7 s (with a search for the band edges over many further k-points) and 8 s (bands at 12 k-points) on 16 vCPUs (AMD EPYC).", "Together these used 13 vCPU-minutes."]}}